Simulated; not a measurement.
{"formula": "Zr3N4", "space_group": "Pnma", "property": "point defect", "of": {"defect": "C on N's site", "site": ["N", "4c", 0.3567, 0.25, 0.4819]}, "method": {"name": "HSE06 supercell at one k-point, with the atoms held where r²SCAN left them after a search in PBEsol, and corrected for its size", "program": "VASP 6.6.1, with our DFT code for the band gap and the permittivities, and pydefect 0.10.1 for the correction", "known_error": "Only two deep acceptors' levels were checked, which were 0.06 and 0.13 eV deeper than measured."}, "notes": ["Only the nearest neighbours are listed, so longer bonds may be left out.", "The remaining notes are on the crystal's structure and ground state.", "The gap in r²SCAN is typically 20 to 30% too narrow, by our tests."], "caution": "Some of these results are doubtful; see the notes after them.", "structure": {"cell": {"a": 9.797, "b": 3.282, "c": 10.817}, "sites": [["Zr", "4c", 0.0691, 0.25, 0.1249], ["Zr", "4c", 0.1069, 0.25, 0.5935], ["Zr", "4c", 0.2308, 0.25, 0.8529], ["N", "4c", 0.006, 0.25, 0.7745], ["N", "4c", 0.2624, 0.25, 0.2151], ["N", "4c", 0.3567, 0.25, 0.4819], ["N", "4c", 0.397, 0.25, 0.9723]], "relaxed_in": "r²SCAN", "starting_structure": "a calculated one from the Materials Project"}, "values": {"host_band_gap_eV": 1.98, "stable_charges": [3, -1], "transition_levels": [{"charges": "+3/-1", "above_valence_band_eV": 0.51, "below_conduction_band_eV": 1.48}]}, "ground_state": {"method": "r²SCAN", "program": "our DFT code", "energy_above_hull_meV_per_atom": 0, "magnetic_order": "none"}, "notes_on_the_results": {"notes": ["Charges from +3 to −1 were calculated, in a supercell of 84 atoms whose images lie 9.8 Å apart. There, at one mean-value k-point, away from Γ, VASP relaxed 17 defect structures with PBEsol, and then, with r²SCAN, the best at each charge that the defect held. A relaxation stops, often at its first step in the second functional, once it is predicted to gain under 4 meV more in the first or 8 meV in the second, and that gain is counted. One that runs out of steps may have up to 50 meV left. The size correction (after Kumagai and Oba) uses a static permittivity of 46 to 70 by axis. Of three sites it is on the one that is lowest at a charge of −1, by 0.67 and 0.94 eV in PBEsol. Its other charges were started only there, and on another site its levels may differ. Of the four sites that N has, only three were calculated.", "VASP then ran HSE06 on five of the defect's structures and on the perfect cell, with the atoms held. Those are the states that were stable in r²SCAN or might become so, and the hybrid hasn't tested any other charge. The valence-band top is the perfect cell's highest level, moved by r²SCAN's step from its k-point to the true top, and the gap of 2.0 eV is HSE06's by our DFT code.", "As the Fermi level rises through the gap, the defect's charge goes from +3 to −1. (+3/−1) lies 0.51 eV above the valence-band top and 1.48 eV below the conduction-band bottom. It takes more than one electron at once (negative U), and there the charge +2 lies 0.23 eV higher, +1 lies 0.57 eV higher and 0 lies 0.22 eV higher.", "Counting from the valence-band top, the study from r²SCAN's energies, in the same gap, has (+3/−1) at 0.49 eV.", "At a charge of −1, it has 6 Zr at 2.29 to 2.64 Å, where N had 6 Zr at 2.32 to 2.73 Å. At a charge of +3, it has 1 N at 1.33 Å and 3 Zr at 2.35 to 2.50 Å, where N had 6 Zr at 2.32 to 2.73 Å (of which 3 Zr are now 2.55 to 3.02 Å away), and lies 0.7 Å off the site, and one N atom has moved 1.1 Å towards the defect's site.", "At a charge of +3, HSE06 leaves a force of 0.8 eV/Å, net of any in the perfect cell, on an atom, so that state might gain up to some tenths of an eV by relaxing."]}, "run_times": {"this_property": ["Our DFT code, r²SCAN single point (28 atoms, 32 k-points): 14 s on 4 vCPUs (AMD EPYC).", "Our DFT code, HSE06 single point with band energies (28 atoms, 48 k-points, bands at 1 k-point): 4.0 min on 16 vCPUs (AMD EPYC).", "Our DFT code, r²SCAN single point with band energies (28 atoms, 81 k-points, bands at 4 k-points): 9 s on 16 vCPUs (AMD EPYC).", "Our DFT code, r²SCAN DFPT Γ-point phonons, permittivity and Born charges with their ground state (28 atoms, 84 k-points, further k-points of its own for the field's response): 3.0 min on 16 vCPUs (AMD EPYC).", "pydefect, finite-size charge corrections, 23 runs: 2 to 4 s each on 4 vCPUs (AMD EPYC), summing to 59 s.", "Its runs, timed or not, include those on the perfect crystal, and the semilocal search for the defect's structures."]}}